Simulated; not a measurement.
{"formula": "RbPbClF2", "space_group": "Cmcm", "property": "refractive index and optical absorption", "method": {"name": "r²SCAN with spin–orbit coupling, by independent particles, with the shift that would give HSE06's gap without the coupling, and without excitons, local fields or phonons", "program": "dft", "known_error": "In our tests it missed 15 measured gaps of compounds of Tl, Pb or Bi by 0.4 eV on average, mostly too low, and eight refractive indices were 4% too high."}, "notes": ["Each transition is smeared by 0.1 eV, which limits how well an onset is placed.", "In our tests on five halides of Tl or Pb, HSE06's gap with the coupling was 0.4 to 1.0 eV narrower than the measured one.", "The remaining notes are on the crystal's structure and ground state.", "Without spin–orbit coupling, the gap in r²SCAN of a halide of Tl or Pb is typically about 10% too narrow.", "With spin–orbit coupling a gap in r²SCAN is usually too narrow, so it needn't be nearer the real one than the gap without."], "values": {"refractive_index_at_long_wavelengths": 1.74, "electronic_permittivity": 3.03, "refractive_index_at_589_nm": 1.78, "refractive_index_at_589_nm_by_polarisation": {"along a": 1.77, "along b": 1.77, "along c": 1.8}, "birefringence_at_long_wavelengths": 0.028, "birefringence_at_589_nm": 0.031, "abbe_number": 29, "onset_of_direct_absorption_at_1_per_μm_eV": 5.11, "onset_above_band_gap_eV": 0.07, "onset_of_direct_absorption_at_10_per_μm_eV": 5.3, "direct_absorption_at_589_nm_per_μm": 0, "efficiency_of_an_ideal_solar_cell_0.5_μm_thick_by_direct_absorption_percent": 0.0}, "structure": {"cell": {"a": 6.081, "b": 13.311, "c": 5.716}, "sites": [["Rb", "4c", 0, 0.1243, 0.25], ["Pb", "4c", 0, 0.4028, 0.25], ["Cl", "4c", 0, 0.7474, 0.25], ["F", "8e", 0.2832, 0, 0]], "relaxed_in": "r²SCAN", "starting_structure": "a calculated one from the Open Quantum Materials Database"}, "ground_state": {"method": "r²SCAN", "program": "dft", "energy_above_hull_meV_per_atom": 11, "magnetic_order": "none"}, "notes_on_the_results": {"notes": ["Every transition is moved up by 0.71 eV, which without the coupling would make the least direct gap 5.48 eV, as in HSE06. The coupling narrows r²SCAN's least direct gap by 0.43 eV, to 4.35 eV, which the shift makes 5.05 eV. It narrows r²SCAN's band gap by 0.43 eV, and the same change turns the 5.48 eV in HSE06 into 5.05 eV.", "The polarisations' onsets lie close together: their spread, from where one reaches 1 per μm to where all do, is 0.07 eV.", "Up to 12 eV, the mean ε₂, smoothed by 0.1 eV, has peaks of 4.8 at 5.7 eV, 4.6 at 7.5 eV, 2.2 at 9.2 eV and 2.3 at 11.4 eV.", "Without the coupling, by the same functional and shift, absorption would reach 1 per μm at 5.57 eV, which is 0.09 eV above its band gap of 5.48 eV; the spread between polarisations would be 0.11 eV; the index at 589 nm would be 1.76; the Abbe number would be 33.5; a film's efficiency would be 0.0%."]}, "run_times": {"this_property": ["r²SCAN single point (10 atoms, 48 k-points): 9 s on 4 vCPUs (Intel Xeon).", "HSE06 single point with band energies (10 atoms, 32 k-points, bands at 4 k-points): 15 s on 16 vCPUs (Intel Xeon).", "r²SCAN+SOC single point with band energies (10 atoms, 48 k-points, with a search for the band edges over many further k-points): 14 s on 16 vCPUs (Intel Xeon).", "r²SCAN+SOC single point with independent-particle optics (10 atoms, 75 k-points, 4,800-point k-mesh for the optics, 176 bands): 21 min on 16 vCPUs (Intel Xeon).", "r²SCAN single point with independent-particle optics (10 atoms, 75 k-points, 4,800-point k-mesh for the optics, 88 bands): 82 s on 16 vCPUs (Intel Xeon).", "r²SCAN single point with independent-particle optics (10 atoms, 96 k-points, 48-point k-mesh for the optics, 88 bands, k·p interpolation between the k-points): 44 s on 4 vCPUs (Intel Xeon).", "Together these used 6.1 vCPU-hours."]}}